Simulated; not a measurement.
{"formula": "RbScCr2O8", "space_group": "P-3m1", "property": "dielectric response", "method": {"name": "r²SCAN perturbation theory, at 0 K", "program": "dft", "known_error": "In our tests against measurements, in r²SCAN, electronic permittivities under 5, in transition metals' compounds, were typically 10% off (4 crystals), and static ones under 20 were 4% off (85, mostly measured at room temperature)."}, "notes": ["The indices and the reflectance, at normal incidence, hold well below the gap and above the vibrations, and the polarisability is by Clausius and Mossotti's relation. A single permittivity is a mean over directions, and the single index and the reflectance follow from the mean electronic permittivity. The principal indices are listed lowest first, and the birefringence is their spread.", "Tensors have x along a and y in the plane of a and b, and a Born tensor is that of the atom at its site's listed position, with a row for each direction of the field. An element's sites are numbered in the structure's order.", "The listed frequencies are harmonic, at Γ and transverse, with each degenerate set given once, and a negative one is imaginary. Stability away from Γ wasn't calculated.", "The remaining notes are on the crystal's structure and ground state.", "In a chromate or an alkali metal's vanadate, the gap in r²SCAN can be too wide, as four were by 15 to 23% in our tests."], "caution": "Some of these results are doubtful; see the notes after them.", "values": {"static_permittivity": 9.23, "electronic_permittivity": 3.29, "ionic_permittivity": 5.94, "refractive_index": 1.81, "principal_refractive_indices": [1.726, 1.856, 1.856], "birefringence": 0.13, "reflectance_below_the_gap": 0.084, "electronic_polarisability_Å3_per_formula_unit": 21.2, "static_permittivity_tensor": [[11.0, 0, 0], [0, 11.0, 0], [0, 0, 5.65]], "electronic_permittivity_tensor": [[3.44, 0, 0], [0, 3.44, 0], [0, 0, 2.98]], "born_charges_e": [{"site": "Rb", "mean": 1.28, "tensor": [[1.26, 0, 0], [0, 1.26, 0], [0, 0, 1.32]]}, {"site": "Sc", "mean": 5.52, "tensor": [[6.0, 0, 0], [0, 6.0, 0], [0, 0, 4.57]]}, {"site": "Cr", "mean": 3.59, "tensor": [[3.89, 0, 0], [0, 3.89, 0], [0, 0, 2.99]]}, {"site": "O1", "mean": -1.1, "tensor": [[-0.46, 0, 0], [0, -0.46, 0], [0, 0, -2.36]]}, {"site": "O2", "mean": -1.97, "tensor": [[-3.19, 1.44, 1.32], [1.44, -1.52, -0.76], [0.92, -0.53, -1.19]]}], "infrared_active_frequencies_cm-1": [60, 108, 121, 249, 331, 334, 402, 425, 866, 942, 997], "permittivity_that_each_adds": [0.44, 0.38, 0.71, 2.9, 0.19, 0.07, 0.16, 0.16, 0.76, 0.12, 0.04], "other_optical_frequencies_cm-1": [-25, 55, 89, 163, 187, 358, 398, 420, 858, 981, 1039], "highest_polar_longitudinal_frequency_cm-1": 1045}, "structure": {"cell": {"a": 5.569, "c": 7.638}, "sites": [["Rb", "1a", 0, 0, 0], ["Sc", "1b", 0, 0, 0.5], ["Cr", "2d", "1/3", "2/3", 0.2643], ["O", "2d", "1/3", "2/3", 0.0555], ["O", "6i", 0.1713, 0.8287, 0.3342]], "relaxed_in": "r²SCAN", "starting_structure": "a calculated one from the Materials Cloud three-dimensional crystals database, as copied in the data set Massive Atomic Diversity"}, "ground_state": {"method": "r²SCAN", "program": "dft", "energy_above_hull_meV_per_atom": 0, "magnetic_order": "none"}, "notes_on_the_results": {"notes": ["Of the 5.94 that the ions add to the mean permittivity, 2.90 comes from the vibration at 249 cm⁻¹ (kinetic energy 74% Sc and 25% O), 0.76 from that at 866 cm⁻¹ (64% O and 35% Cr) and 0.71 from that at 121 cm⁻¹ (95% O).", "The lowest optical vibration's kinetic energy is 100% O, and the highest one's 69% O and 31% Cr.", "The lowest frequency is too near zero to tell whether the crystal would distort, since for such a vibration a real one under 32 cm⁻¹ can't be told from an imaginary one.", "By site, the lowest vibration's kinetic energy is 100% O2.", "The structure's symmetry forbids piezoelectricity."]}, "run_times": {"this_property": ["r²SCAN DFPT Γ-point phonons, permittivity and Born charges with their ground state (12 atoms, 100 k-points, further k-points of its own for the field's response): 32 s on 16 vCPUs (Intel Xeon)."]}}